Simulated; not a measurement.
{"formula": "Bi2GeS4", "space_group": "Pnma", "property": "band gap under pressure", "method": {"name": "r²SCAN+rVV10, from cells of slightly less and more volume with the shape and atoms relaxed, at 0 K", "program": "dft", "known_error": "In our tests of r²SCAN on nine mostly stiff crystals without moments, the gap's dE/d ln V was on average 1.0 eV from the measured one and its dE/dP 7 meV per GPa, though a soft crystal's error per GPa can be many times that."}, "notes": ["The slopes leave out spin–orbit coupling, which can change them.", "The remaining notes are on the crystal's structure and ground state.", "Without spin–orbit coupling, the gap in r²SCAN+rVV10 of a compound of Pb, Bi or Po can be far wider than the real one, as it is in PbTe and Bi₂Te₃.", "With spin–orbit coupling a gap in r²SCAN+rVV10 is usually too narrow, so it needn't be nearer the real one than the gap without."], "caution": "Some of these results are doubtful; see the notes after them.", "values": {"gap_slope_with_pressure_meV_per_GPa": null, "gap_slope_with_log_volume_eV": null, "least_direct_gap_slope_with_log_volume_eV": null, "hydrostatic_bulk_modulus_GPa": 21.8}, "structure": {"cell": {"a": 11.921, "b": 3.934, "c": 14.656}, "sites": [["Bi", "4c", 0.0642, 0.25, 0.1026], ["Bi", "4c", 0.0893, 0.25, 0.5978], ["Ge", "4c", 0.2247, 0.25, 0.8226], ["S", "4c", 0.0309, 0.25, 0.7844], ["S", "4c", 0.0602, 0.25, 0.408], ["S", "4c", 0.2569, 0.25, 0.2104], ["S", "4c", 0.3509, 0.25, 0.4867]], "relaxed_in": "r²SCAN+rVV10", "starting_structure": "a guess, made by putting other elements into another crystal's structure, and relaxing or resizing it with learned potentials"}, "ground_state": {"method": "r²SCAN+rVV10", "program": "dft", "energy_above_hull_meV_per_atom": 60, "band_gap_eV": 1.07, "band_gap_with_spin_orbit_eV": 0.71, "magnetic_order": "none"}, "notes_on_the_results": {"notes": ["With 2% less and more volume (steps of 0.02 in ln V), and the shape and atoms relaxed, the pressure changes by +0.48 and −0.40 GPa, which is a bulk modulus of 21.8 GPa. Each 1% of volume changes a by 0.58%, b by −0.05% and c by 0.47%.", "The r²SCAN+rVV10 gap changes by +13 meV when squeezed and by +8 meV when stretched. Those make no single slope. The squeezed side alone gives a dE/d ln V of −0.67 eV and the stretched side 0.38, and neither counts as a result.", "The least direct gap changes by −13 meV when squeezed and by +25 meV when stretched. Those make no single slope. The squeezed side alone gives a dE/d ln V of 0.67 eV and the stretched side 1.26, and neither counts as a result.", "The remaining notes are on the crystal's structure and ground state.", "The ground state's band edges weren't searched for again with spin–orbit coupling, so its gap with that may be too wide."]}, "run_times": {"this_property": ["r²SCAN+rVV10 relaxation in a fixed cell, 8 runs (28 atoms, 56 k-points): from 27 s (5 steps) to 62 s (8 steps) on 16 vCPUs (AMD EPYC), summing to 6.2 min.", "r²SCAN+rVV10 single point with band energies, 3 runs (28 atoms, 12 k-points): from 13 s (bands at 16 k-points) to 15 s (bands at 29 k-points) on 16 vCPUs (AMD EPYC), summing to 41 s.", "Together these used 1.8 vCPU-hours."]}}